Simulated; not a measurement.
{"film": "amorphous LaAlO₃", "guest": "Pd", "charge": "0", "method": "Plane-wave PAW DFT in our DFT code, at Γ, in fixed periodic cells with one added atom of the guest. Many starts were proposed by a learned potential, and r²SCAN found every structure here, with a cutoff of 330 eV, coarse grids and a held total spin. Energies are single points at those structures, with a free spin and the program's search for lower electronic states, in r²SCAN, r²SCAN+rVV10 and PBEsol at 570 eV, and in HSE06 and DD-PBE0 at 510 eV. (The cutoffs are smooth, and the program's warnings quote their upper ends, 10% higher.) Another method may prefer another site, spin or path than r²SCAN's. DD-PBE0 is PBE0 with 1/ε∞ of exact exchange, here 0.29. A full shell with a wide gap was tested for a magnetic state only in r²SCAN. There is no spin–orbit coupling, and no thermal or zero-point term. A cell's highest filled and lowest empty Kohn–Sham levels are given where they lie at the guest, shifted for its images, which can put them outside the gap.", "cells": "The film is modelled by 6 periodic cells, with no surface, which were chosen from 8 for a low energy and a wide gap. First the learned potential PET-MAD-S 1.6 quenched them from the melt at a median rate of about 60 K/ps, with springs to keep hot anions from pairing. r²SCAN, in an earlier build of our DFT code, then aged each by keeping whichever of over 100 local disturbances lowered it, and r²SCAN+rVV10 relaxed it to zero stress. This record uses 2 of them.", "check_against_measurements": "This film and charge haven't been checked. In the method's main check, which it missed, singly charged ions' barriers in SiO₂ and As₂Se₃ were about a quarter too low. Six looser comparisons were from 56% too low to 31% too high, and four disputed or doubtful measurements were missed by factors of 2 to 9.", "known_errors": "Cells' barriers scatter by a median 21% of their mean. A missed chain leaves a barrier too high, and a missed site too low. Searched twice as hard from another seed, 11 barriers under 2.8 eV moved by a mean of 7% (37% at worst). Higher ones are usually too high: 11 moved by a mean of 12% (39% at worst), mostly downwards. The RPA, at r²SCAN's structures, differed from 113 full shells' barriers by a mean of 4%, and VASP's r²SCAN from 14 barriers by 1%. In cells four times as large, 9 barriers at charge +1 moved by a mean of 1.4%, and 3 other saddles weren't found again. Real films have rarer and deeper traps, and other defects, than a few small cells do.", "film_alone": {"atoms_in_a_cell": {"Al": 21, "La": 21, "O": 63}, "density_g_per_cm3": 4.99, "r²SCAN_permittivity_at_Γ_as_a_median_of_three_cells": {"static": 16.14, "optical": 3.48}, "gap_at_Γ_eV": {"r²SCAN": 4.15, "r²SCAN+rVV10": 4.06, "PBEsol": 3.61, "HSE06": 5.2, "DD-PBE0": 6.3}}, "definitions": "A cell's barrier is the highest top on the lowest chain of hops found that takes the guest from its lowest site to a site at least 10 Å away, and counts from the lowest site. The search, in r²SCAN, pulled the guest from the low sites in many directions, ran elastic bands between some of them, converged the saddles that mattered, and relaxed to both sides of each. The other methods were run only at the first site and r²SCAN's one or two highest tops, so they can miss their own highest. It's that atom's own barrier, with no field and no other defect. The charge is the whole cell's, and the barrier has no correction for its images. The film's strain energy is that of its atoms as they stand, with the guest taken away, over the untouched film. Its lasting change compares the last site with the first, each emptied and relaxed. Two of the film's atoms count as bonded up to 0.33 Å over their covalent radii's sum, unless both are Si, Ge, B or P and they share two or more N, O or C neighbours. A bond is listed as broken or made only if their distance also changes by over 0.5 Å, and a metal's contacts with metals, Si or Ge aren't listed.", "this_charge's_mean_energy_over_the_stablest_at_mid-gap_eV": {"r²SCAN": 0.0, "HSE06": 0.0}, "mean_barrier_eV": {"r²SCAN": 1.73, "r²SCAN+rVV10": 1.74, "PBEsol": 1.54, "HSE06": 1.66, "DD-PBE0": 1.65}, "methods_spread_percent_of_r²SCAN's": 12, "methods_agree_on_the_cells'_order": true, "rates": {"about": "log₁₀ of the rate a second of such a move, from each method's mean barrier, with an assumed prefactor of 10¹³ a second, no field, and the film and the charge unchanged. An error of 0.2 eV is 1.5 powers of ten at 400 °C.", "100 °C": {"r²SCAN": -10.4, "r²SCAN+rVV10": -10.5, "PBEsol": -7.8, "HSE06": -9.4, "DD-PBE0": -9.3, "r²SCAN's_slowest_and_fastest_cells": [-13.2, -7.4]}, "400 °C": {"r²SCAN": 0.0, "r²SCAN+rVV10": 0.0, "PBEsol": 1.5, "HSE06": 0.6, "DD-PBE0": 0.6, "r²SCAN's_slowest_and_fastest_cells": [-1.5, 1.7]}}, "by_cell": {"cell 1": {"search": "3 paths that a learned potential proposed, 448 pulls and 20 bands met 116 sites and 39 converged saddles, in 14,823 force calls, of which the last 3,716 gained little or nothing.", "barrier_eV": {"r²SCAN": 1.51, "r²SCAN+rVV10": 1.53, "PBEsol": 1.32, "HSE06": 1.48, "DD-PBE0": 1.49}, "r²SCAN": {"lowest_site": {"film's_bonds_changed": {"broken": {"La–O": 2}, "made": {"La–O": 1}}, "neighbours_Å": "O 2.11, O 2.16, La 2.74, Al 2.89", "guest's_Bader_charge_e": -0.05, "cell's_moment_μB": 0, "highest_filled_level": {"over_the_film's_valence_edge_eV": 1.04, "share_on_the_guest": 0.66}, "film's_strain_energy_eV": 0.52, "atoms_within_3.6_Å_of_the_guest_xyz": "O 0.85 1.53 -1.18; O -0.23 -1.99 0.80; La 2.15 -1.08 1.31; Al -0.35 -2.70 -0.79; Al -2.49 -0.51 -1.37; Al -0.60 2.14 -1.97; O -1.87 0.92 -2.12; O -2.91 -0.84 0.30; O -1.50 -1.91 -1.91; La 1.81 -0.38 -2.51; O 0.31 1.61 2.82; O -2.08 2.39 1.05; O 1.13 -2.82 -1.66; O 2.88 1.27 1.51"}, "highest_top": {"distance_from_the_lowest_site_Å": 2.8, "film's_bonds_changed_since_then": {"broken": {"Al–O": 1}, "made": {"Al–O": 1}}, "neighbours_Å": "O 2.27, O 2.33, O 2.36, O 2.53, Al 2.58, La 2.62, La 2.70", "guest's_Bader_charge_e": 0.04, "cell's_moment_μB": 0, "highest_filled_level": {"over_the_film's_valence_edge_eV": 1.22, "share_on_the_guest": 0.69}, "film's_strain_energy_eV": 0.75, "atoms_within_3.6_Å_of_the_guest_xyz": "O 1.31 1.03 1.54; O 0.74 -1.47 -1.65; O -1.51 0.70 -1.68; O -2.38 -0.41 0.76; Al -0.77 -0.80 -2.33; La 2.45 0.29 -0.87; La -1.09 1.08 2.22; O 0.01 -1.22 2.48; Al 1.67 -0.53 2.30; Al -2.78 0.75 -0.44; O 2.59 -1.47 1.16; O 1.35 2.83 -1.51; O -2.78 2.23 0.49"}, "hops": [{"top_eV": 0.53, "neighbours_at_the_top_Å": "O 2.10, O 2.20, La 2.87", "next_site_eV": 0.23, "neighbours_there_Å": "O 2.10, O 2.19, La 2.88", "guest_moves_Å": 1.3, "film's_largest_move_Å": 0.9, "lesser_sites_passed": 1}, {"top_eV": 1.51, "neighbours_at_the_top_Å": "O 2.27, O 2.33, O 2.36, O 2.53, Al 2.58, La 2.62, La 2.70", "next_site_eV": 0.6, "neighbours_there_Å": "O 2.03, O 2.10, La 2.66, La 2.89, La 3.37", "guest_moves_Å": 3.8, "film's_largest_move_Å": 0.7, "lesser_sites_passed": 1}, {"top_eV": 0.95, "neighbours_at_the_top_Å": "O 2.08, O 2.39, O 2.42, La 2.59", "next_site_eV": 0.71, "neighbours_there_Å": "O 2.03, O 2.12, La 2.67", "guest_moves_Å": 1.3, "film's_largest_move_Å": 0.3}, {"top_eV": 0.9, "neighbours_at_the_top_Å": "O 2.04, O 2.12, La 2.69, La 2.85", "next_site_eV": 0.65, "neighbours_there_Å": "O 2.06, O 2.06, La 2.71, La 2.87, La 2.90", "guest_moves_Å": 1.3, "film's_largest_move_Å": 0.9, "lesser_sites_passed": 1}, {"top_eV": 1.23, "neighbours_at_the_top_Å": "O 2.23, O 2.39, La 2.66, La 2.77", "next_site_eV": 0.4, "neighbours_there_Å": "O 2.19, O 2.25, O 2.63, La 2.77, La 2.87, La 3.36", "guest_moves_Å": 2.0, "film's_largest_move_Å": 0.4}, {"top_eV": 1.26, "neighbours_at_the_top_Å": "O 2.15, O 2.31, La 2.59, Al 2.59", "next_site_eV": 1.24, "neighbours_there_Å": "O 2.08, O 2.17, Al 2.50, La 2.62", "guest_moves_Å": 2.2, "film's_largest_move_Å": 0.9}], "film's_bonds_changed_at_the_end": {"broken": {"Al–O": 1, "La–O": 2}, "made": {"La–O": 3}}, "lasting_change_in_the_film_eV": 0.0}}, "cell 2": {"search": "177 pulls and 13 bands met 76 sites and 18 converged saddles, in 5,851 force calls, of which the last 3,874 gained little or nothing.", "barrier_eV": {"r²SCAN": 1.94, "r²SCAN+rVV10": 1.96, "PBEsol": 1.76, "HSE06": 1.83, "DD-PBE0": 1.82}, "r²SCAN": {"lowest_site": {"film's_bonds_changed": {"broken": {"La–O": 1}, "made": {"La–O": 1}}, "neighbours_Å": "O 2.02, O 2.07, La 3.63", "guest's_Bader_charge_e": -0.16, "cell's_moment_μB": 0, "highest_filled_level": {"over_the_film's_valence_edge_eV": 0.95, "share_on_the_guest": 0.65}, "film's_strain_energy_eV": 0.67, "atoms_within_3.6_Å_of_the_guest_xyz": "O -1.63 -0.65 -0.99; O 1.82 0.80 0.55; Al -0.62 -1.19 -2.36; Al 2.36 -0.76 1.22; La 2.05 1.07 -1.93; O 1.27 -1.62 2.33; O -2.83 1.10 0.89; O -0.52 1.77 2.60; La 0.51 3.01 0.97; La -2.40 1.72 -1.30; Al -1.99 0.88 2.39; O -0.29 1.74 -2.88; O -0.08 -2.83 -1.88; O 2.69 -2.08 0.09; O 0.90 -0.77 -3.23; La -3.12 -1.70 0.55"}, "highest_top": {"distance_from_the_lowest_site_Å": 9.4, "film's_bonds_changed_since_then": {"broken": {"La–O": 1}}, "neighbours_Å": "O 2.16, O 2.21, O 2.40, O 2.58, La 2.67, La 2.80", "guest's_Bader_charge_e": -0.01, "cell's_moment_μB": 0, "highest_filled_level": {"over_the_film's_valence_edge_eV": 1.64, "share_on_the_guest": 0.67}, "film's_strain_energy_eV": 0.78, "atoms_within_3.6_Å_of_the_guest_xyz": "O 1.58 -0.84 -1.21; O -1.45 -1.11 1.25; O -1.25 2.00 -0.45; O 1.91 -0.22 1.72; La 0.79 2.17 1.34; Al 2.61 -0.92 0.28; La -2.79 0.21 -0.17; Al 0.49 -2.02 -1.89; O -0.80 -2.82 -0.96; Al -0.26 2.69 -1.72; Al -1.54 -2.74 0.65; La 0.11 -1.19 3.03; O 0.71 1.78 -2.87"}, "hops": [{"top_eV": 1.47, "neighbours_at_the_top_Å": "O 2.14, O 2.23, Al 2.53, Al 2.53, La 3.44", "next_site_eV": 1.1, "neighbours_there_Å": "O 2.03, O 2.09, Al 2.49", "guest_moves_Å": 2.6, "film's_largest_move_Å": 0.7, "lesser_sites_passed": 1}, {"top_eV": 1.31, "neighbours_at_the_top_Å": "O 2.09, O 2.41, O 2.58, Al 2.66, Al 2.72, La 3.15", "next_site_eV": 1.04, "neighbours_there_Å": "O 2.04, O 2.17, O 2.53, La 2.82, Al 2.87", "guest_moves_Å": 1.2, "film's_largest_move_Å": 0.3}, {"top_eV": 1.81, "neighbours_at_the_top_Å": "O 2.14, O 2.24, La 2.60, Al 2.75, La 3.15", "next_site_eV": 1.17, "neighbours_there_Å": "O 2.15, O 2.21, Al 2.50, O 2.62, La 2.65, Al 2.78", "guest_moves_Å": 4.9, "film's_largest_move_Å": 0.9, "lesser_sites_passed": 3}, {"top_eV": 1.69, "neighbours_at_the_top_Å": "O 2.15, O 2.23, O 2.48, Al 2.51, Al 2.52, La 2.81, La 3.04", "next_site_eV": 1.4, "neighbours_there_Å": "O 2.02, O 2.06, Al 2.48, La 2.88, La 2.88, La 3.55", "guest_moves_Å": 1.8, "film's_largest_move_Å": 0.9}, {"top_eV": 1.94, "neighbours_at_the_top_Å": "O 2.16, O 2.21, O 2.40, O 2.58, La 2.67, La 2.80", "next_site_eV": 1.26, "neighbours_there_Å": "O 2.08, O 2.11, La 2.71, La 2.84", "guest_moves_Å": 2.8, "film's_largest_move_Å": 1.2, "lesser_sites_passed": 1}], "film's_bonds_changed_at_the_end": {"broken": {"La–O": 3}, "made": {"La–O": 2}}, "lasting_change_in_the_film_eV": 0.0}}}, "run_times": ["further relaxations at one charge, in r²SCAN at the searches' cutoff, in our DFT code, 2 runs (106 atoms): 99 to 110 s each on one H100.", "a stretch of the search for hops, in r²SCAN at the searches' cutoff, in our DFT code, 4 runs (106 atoms): 416 to 807 s each on one H100.", "searches for saddles and their ends with a learned potential, and not DFT, 2 runs (106 atoms): 302 to 333 s each on one shared H100.", "saddles from proposed paths, in r²SCAN at the searches' cutoff, in our DFT code (106 atoms): 69 s on one H100.", "bands that could complete a lower chain, in r²SCAN at the searches' cutoff, in our DFT code, 2 runs (106 atoms): 31 to 41 s each on one H100.", "single points in r²SCAN, with the search for lower states, in our DFT code, 7 runs (105 to 106 atoms): 71 to 638 s each on 8 vCPUs (AMD EPYC 9755).", "single points in r²SCAN, then r²SCAN+rVV10, then PBEsol, with the search for lower states, in our DFT code, 5 runs (106 atoms): 204 to 255 s each on 8 vCPUs (AMD EPYC 9755).", "single points in HSE06, then DD-PBE0, with the search for lower states, in our DFT code, 5 runs (106 atoms): 30 to 45 s each on one H100.", "relaxations of the film with the guest taken out, in r²SCAN at the searches' cutoff, in our DFT code, 2 runs (105 atoms): 302 to 386 s each on 4 vCPUs (AMD EPYC 9755)."]}